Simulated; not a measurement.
{"subject": "Diffusion of W along the Σ9 (221)[1-10] symmetric tilt boundary of Mo (bcc)", "series": ["Solutes and the host's own atoms diffusing along the Σ9 (221)[1-10] symmetric tilt boundary of Mo (bcc), in which the moving element changes", "Diffusion of W along grain boundaries of Mo (bcc), in which the boundary changes", "Diffusion of W along the Σ9 (221)[1-10] symmetric tilt boundary of metals, in which the host changes"], "method": "Plane-wave PAW r²SCAN, at a cutoff of 450 eV, with no spin–orbit coupling, zero-point energy, tunnelling or entropy. The periodic cell has 144 sites and one defect, 9.5 Å from its images. Its size is fixed, as are the atoms at its second boundary, 12.9 Å away. The perfect crystal's cell has 128 sites, and meshes that are about as dense. A learned potential proposed the defect's forms and the hops between them, some of several atoms at once, within about 4.5 Å of the boundary. An optimiser of ours then relaxed on r²SCAN's forces the forms that might be lowest, and the forms and saddles of the lowest routes, aiming at 0.03 eV/Å, on 4 k-points and with a Gaussian smearing of 0.25 eV. Those runs had no spin. It passed by those of the host's hops that the potential, corrected by the case's DFT results, put about 0.3 eV or more under their route's top. For some lesser hop it found only a path that stays under the route's top, and no saddle. Hops in which atoms pass from site to site in a ring round the cell were left out. Each relaxed hop was traced from end to end, in steps that move no atom by more than about 1 Å, so a short one may have no points but its ends and its top. No frequencies were calculated. Each energy is a single point on 26 k-points, with a search for lower electronic states, extrapolated from a smearing of 0.15 eV. There the program solves a few k-points and interpolates to the rest, and the search's trials take a coarser mesh. The other methods are such single points on r²SCAN's deciding structures, on 26 k-points, scaled to their own volume of Mo: PBEsol (330 eV, lengths × 0.9932) and RPBE (330 eV, lengths × 1.008). Lengths, charges and moments are r²SCAN's. A route is a chain of hops that carries W on without end, at least partly along the named direction, and its migration barrier is its highest point over that defect's lowest form. A guest and its vacancy or extra atom travel together, within about half the cell's width, so routes on which they part are left out. Each activation energy counts from the lowest state in its own cell, so where the boundary binds the mover it can have a higher one than the crystal and still carry more. An activation energy adds the cost of forming that defect from the lowest state of W in the same cell, with the host's atoms taken from or given to the perfect crystal.", "known_errors": "In random cases without a gap, a second search, twice as hard and on another potential, changed the easiest direction's value by 0.03 eV on average (2% of the mean value), and by over 0.1 eV in 4 of 32, and the other direction's by 0.02 eV on average (1% of the mean value), and by over 0.1 eV in 3 of 32. In tests, mostly of metals' grain boundaries, a new search in a cell of about twice the area changed the easiest direction's value by 0.15 eV on average (8% of the mean value), and by over 0.1 eV in 7 of 12, and the other direction's by 0.13 eV on average (6% of the mean value), and by over 0.1 eV in 3 of 11. One ordered boundary or interface at 0 K isn't a real one, which is more disordered and has many routes.", "lab_check": "This sort missed its lab check, of activation energies in metals. Differences between guests in one metal were off by 0.41 eV, or 148% of their measured size. Differences between metals' self-diffusion were off by 0.50 eV, or 54% of their measured size. Most guests' measurements are of the triple product, which includes segregation, and were compared with the route's top over the guest in the perfect crystal. The median of three of our higher-energy boundaries stood for a polycrystal. Each was taken in its easiest direction, though a real polycrystal needs the harder ones too.", "clean_boundary": {"method": "r²SCAN", "crystal": "bcc", "sigma": 9, "disorientation_deg": 38.94, "energy_J_m2": 2.258, "excess_volume_A": 0.25, "work_of_separation_J_m2": 4.32, "roomiest_hole_radius_A": 2.11, "roomiest_hole_radius_in_the_bulk_A": 1.76, "repeat_in_coincidence_cells": 1, "found_by": "A search of 2,427 trials on interatomic potentials, ranked by the learned PET-MAD, varied the grains' slide, the boundary's number of atoms and its repeat, at the crystal's composition. r²SCAN relaxed the lowest candidates, and this is the lowest of those that ended soundly, or the simplest that ties with it. Another form lies within 3% of its energy."}, "doubts": ["Some of these results are doubtful; see the notes after them."], "in_the_perfect_crystal": [{"defect": "W on a site", "searched": {"PET-MAD": {"starts": 5, "forms": 1}, "r²SCAN": {"forms": 1}}, "forms": [{"form": "A", "W": {"neighbours_A": {"Mo": [2.73, 2.73, 2.73, 2.73, 2.73, 2.73, 2.73, 2.73, 3.15, 3.15, 3.15, 3.15, 3.15, 3.15]}, "next_atom_beyond_those_A": 4.46, "Voronoi_volume_A3": 15.7, "from_the_nearest_Mo_site_A": 0.0, "Bader_charge_e": -0.18}, "over_the_lowest_form_eV": {"r²SCAN": 0.0}}], "lowest_form_over_the_lowest_state_of_W_here_eV": {"r²SCAN": 0.0, "PBEsol": 0.0, "RPBE": 0.0}}, {"defect": "W in place of Mo, with one Mo vacancy", "searched": {"PET-MAD": {"starts": 25, "forms": 6, "paths": 16}, "r²SCAN": {"forms": 6, "paths": 1}}, "forms": [{"form": "A", "W": {"neighbours_A": {"Mo": [2.71, 2.71, 2.71, 2.71, 2.75, 2.75, 2.75, 2.75, 3.14, 3.14, 3.14, 3.14, 3.18]}, "next_atom_beyond_those_A": 4.41, "Voronoi_volume_A3": 15.9, "from_the_nearest_Mo_site_A": 0.03, "Bader_charge_e": -0.25}, "emptiest_Mo_site_before_it_was_emptied": {"neighbours_A": {"Mo": [2.73, 2.73, 2.73, 2.73, 2.73, 2.73, 2.73, 2.73, 3.15, 3.15, 3.15, 3.15, 3.15, 3.15]}, "next_atom_beyond_those_A": 4.46, "Voronoi_volume_A3": 15.6}, "nearest_atom_to_that_site_now_A": 2.71, "W_to_that_A": 3.12, "over_the_lowest_form_eV": {"r²SCAN": 0.0}}, {"form": "B", "W": {"neighbours_A": {"Mo": [2.7, 2.71, 2.71, 2.73, 2.73, 2.73, 2.73, 3.12, 3.13, 3.13, 3.16, 3.16, 3.16]}, "next_atom_beyond_those_A": 4.43, "Voronoi_volume_A3": 17.1, "from_the_nearest_Mo_site_A": 0.02, "Bader_charge_e": -0.12}, "emptiest_Mo_site_before_it_was_emptied": {"neighbours_A": {"Mo": [2.73, 2.73, 2.73, 2.73, 2.73, 2.73, 2.73, 2.73, 3.15, 3.15, 3.15, 3.15, 3.15, 3.15]}, "next_atom_beyond_those_A": 4.46, "Voronoi_volume_A3": 15.6}, "nearest_atom_to_that_site_now_A": 2.7, "W_to_that_A": 2.71, "over_the_lowest_form_eV": {"r²SCAN": 0.05}}], "lowest_form_over_the_lowest_state_of_W_here_eV": {"r²SCAN": 3.06, "PBEsol": 2.97, "RPBE": 2.76}, "main_hops": [{"hop": 1, "between_forms": ["B", "B"], "atoms_that_move_A": [["W", 2.69]], "W_at_the_top": {"neighbours_A": {"Mo": [2.67, 2.67, 2.67, 2.67, 2.67, 2.67]}, "next_atom_beyond_those_A": 3.37, "Voronoi_volume_A3": 19.4, "Bader_charge_e": -0.01}, "top_over_its_two_ends_eV": {"r²SCAN": [1.6, 1.6]}, "top_over_the_lowest_form_eV": {"r²SCAN": 1.65}}], "lowest_route_in_any_direction": {"hops_in_a_repeat": 5, "repeat_A": 2.74, "highest_hop": 1, "migration_barrier_eV": {"r²SCAN": 1.65, "PBEsol": 1.5, "RPBE": 1.45}}}, {"defect": "W as an interstitial, or on a site beside an interstitial Mo atom", "not_calculated": "The learned potential put this defect's forms, and any routes that it found, over 1 eV above another's."}], "at_the_boundary": [{"defect": "W on a site", "searched": {"PET-MAD": {"starts": 33, "forms": 17}, "r²SCAN": {"forms": 11}}, "forms": [{"form": "A", "W": {"height_A": 3.77, "neighbours_A": {"Mo": [2.72, 2.72, 2.72, 2.73, 2.74, 2.74, 2.75, 2.79, 3.08, 3.08, 3.14, 3.15, 3.15, 3.16]}, "next_atom_beyond_those_A": 4.37, "Voronoi_volume_A3": 15.7, "from_the_nearest_Mo_site_A": 0.0, "Bader_charge_e": -0.15}, "over_the_lowest_form_eV": {"r²SCAN": 0.0}}, {"form": "B", "W": {"height_A": 3.8, "neighbours_A": {"Mo": [2.68, 2.73, 2.73, 2.73, 2.73, 2.73, 2.74, 2.92, 3.08, 3.08, 3.08, 3.16, 3.16, 3.16]}, "next_atom_beyond_those_A": 4.46, "Voronoi_volume_A3": 15.8, "from_the_nearest_Mo_site_A": 0.01, "Bader_charge_e": -0.15}, "over_the_lowest_form_eV": {"r²SCAN": 0.01}}, {"form": "C", "W": {"height_A": 3.27, "neighbours_A": {"Mo": [2.62, 2.72, 2.72, 2.72, 2.73, 2.73, 2.73, 2.74, 3.14, 3.14, 3.14, 3.16, 3.18, 3.18]}, "next_atom_beyond_those_A": 4.14, "Voronoi_volume_A3": 15.5, "from_the_nearest_Mo_site_A": 0.01, "Bader_charge_e": -0.13}, "over_the_lowest_form_eV": {"r²SCAN": 0.04}}], "lowest_form_over_the_lowest_state_of_W_here_eV": {"r²SCAN": 0.0, "PBEsol": 0.0, "RPBE": 0.0}}, {"defect": "W in place of Mo, with one Mo vacancy", "searched": {"PET-MAD": {"starts": 292, "forms": 356, "paths": 2164}, "r²SCAN": {"forms": 111, "paths": 40, "further_tops_looked_at": 90}}, "forms": [{"form": "A", "W": {"height_A": 4.29, "neighbours_A": {"Mo": [2.72, 2.72, 2.72, 2.72, 2.72, 2.73, 2.75, 2.81, 3.1, 3.11, 3.13, 3.14, 3.16, 3.16]}, "next_atom_beyond_those_A": 4.44, "Voronoi_volume_A3": 15.7, "from_the_nearest_Mo_site_A": 0.08, "Bader_charge_e": -0.12}, "emptiest_Mo_site_before_it_was_emptied": {"height_A": 0.53, "neighbours_A": {"Mo": [2.41, 2.46, 2.58, 2.69, 2.69, 2.8, 2.93, 2.93, 2.93, 2.93, 3.06]}, "next_atom_beyond_those_A": 4.08, "Voronoi_volume_A3": 14.9}, "nearest_atom_to_that_site_now_A": 1.97, "W_to_that_A": 4.03, "over_the_lowest_form_eV": {"r²SCAN": 0.0}}, {"form": "B", "W": {"height_A": 3.19, "neighbours_A": {"Mo": [2.69, 2.7, 2.72, 2.72, 2.74, 2.74, 2.78, 2.82, 3.13, 3.18, 3.2, 3.2, 3.25, 3.25]}, "next_atom_beyond_those_A": 4.19, "Voronoi_volume_A3": 16.0, "from_the_nearest_Mo_site_A": 0.08, "Bader_charge_e": -0.17}, "emptiest_Mo_site_before_it_was_emptied": {"height_A": 0.53, "neighbours_A": {"Mo": [2.41, 2.46, 2.58, 2.69, 2.69, 2.8, 2.93, 2.93, 2.93, 2.93, 3.06]}, "next_atom_beyond_those_A": 4.08, "Voronoi_volume_A3": 14.9}, "nearest_atom_to_that_site_now_A": 1.97, "W_to_that_A": 5.1, "over_the_lowest_form_eV": {"r²SCAN": 0.03}}, {"form": "C", "W": {"height_A": 0.09, "neighbours_A": {"Mo": [2.64, 2.66, 2.66, 2.73, 2.73, 2.75, 2.81, 2.82, 3.06, 3.12, 3.12, 3.14, 3.36]}, "next_atom_beyond_those_A": 4.33, "Voronoi_volume_A3": 15.8, "from_the_nearest_Mo_site_A": 0.45, "Bader_charge_e": -0.21}, "emptiest_Mo_site_before_it_was_emptied": {"height_A": 1.8, "neighbours_A": {"Mo": [2.41, 2.61, 2.68, 2.68, 2.72, 2.84, 2.84, 3.04, 3.08, 3.08]}, "next_atom_beyond_those_A": 3.26, "Voronoi_volume_A3": 16.2}, "nearest_atom_to_that_site_now_A": 1.43, "W_to_that_A": 2.04, "host_atoms_well_off_their_sites": 4, "over_the_lowest_form_eV": {"r²SCAN": 0.04}}, {"form": "D", "W": {"height_A": 0.77, "neighbours_A": {"Mo": [2.57, 2.59, 2.62, 2.69, 2.7, 2.82, 2.96, 2.98, 3.0, 3.01, 3.06, 3.24]}, "next_atom_beyond_those_A": 4.15, "Voronoi_volume_A3": 15.9, "from_the_nearest_Mo_site_A": 0.04, "Bader_charge_e": -0.24}, "emptiest_Mo_site_before_it_was_emptied": {"height_A": 0.53, "neighbours_A": {"Mo": [2.41, 2.46, 2.58, 2.69, 2.69, 2.8, 2.93, 2.93, 2.93, 2.93, 3.06]}, "next_atom_beyond_those_A": 4.08, "Voronoi_volume_A3": 14.9}, "nearest_atom_to_that_site_now_A": 1.98, "W_to_that_A": 4.93, "over_the_lowest_form_eV": {"r²SCAN": 0.15}}, {"form": "E", "W": {"height_A": 2.91, "neighbours_A": {"Mo": [2.6, 2.63, 2.66, 2.67, 2.75, 2.76, 2.77, 2.83, 3.08, 3.25, 3.34, 3.39]}, "next_atom_beyond_those_A": 4.05, "Voronoi_volume_A3": 16.3, "from_the_nearest_Mo_site_A": 1.38, "Bader_charge_e": -0.15}, "emptiest_Mo_site_before_it_was_emptied": {"height_A": 2.84, "neighbours_A": {"Mo": [2.46, 2.65, 2.69, 2.69, 2.75, 2.78, 2.78, 2.88, 3.09, 3.12, 3.12, 3.26, 3.26, 3.26]}, "next_atom_beyond_those_A": 4.36, "Voronoi_volume_A3": 15.4}, "nearest_atom_to_that_site_now_A": 1.4, "W_to_that_A": 1.4, "host_atoms_well_off_their_sites": 7, "over_the_lowest_form_eV": {"r²SCAN": 0.27}}, {"form": "F", "W": {"height_A": 0.99, "neighbours_A": {"Mo": [2.6, 2.72, 2.72, 2.74, 2.77, 2.84, 2.84, 2.86, 2.86, 3.07, 3.07, 3.23]}, "next_atom_beyond_those_A": 3.77, "Voronoi_volume_A3": 16.3, "from_the_nearest_Mo_site_A": 0.53, "Bader_charge_e": -0.14}, "emptiest_Mo_site_before_it_was_emptied": {"height_A": 2.21, "neighbours_A": {"Mo": [2.59, 2.68, 2.68, 2.72, 2.72, 2.72, 2.73, 2.82, 3.14, 3.16, 3.16, 3.24]}, "next_atom_beyond_those_A": 4.01, "Voronoi_volume_A3": 16.0}, "nearest_atom_to_that_site_now_A": 1.53, "W_to_that_A": 2.07, "host_atoms_well_off_their_sites": 2, "over_the_lowest_form_eV": {"r²SCAN": 0.28}}, {"form": "G", "W": {"height_A": 2.85, "neighbours_A": {"Mo": [2.46, 2.62, 2.69, 2.71, 2.74, 2.81, 2.82, 2.96, 3.05, 3.07, 3.12]}, "next_atom_beyond_those_A": 3.25, "Voronoi_volume_A3": 15.6, "from_the_nearest_Mo_site_A": 0.09, "Bader_charge_e": -0.14}, "emptiest_Mo_site_before_it_was_emptied": {"height_A": 2.84, "neighbours_A": {"Mo": [2.46, 2.65, 2.69, 2.69, 2.75, 2.78, 2.78, 2.88, 3.09, 3.12, 3.12, 3.26, 3.26, 3.26]}, "next_atom_beyond_those_A": 4.36, "Voronoi_volume_A3": 15.4}, "nearest_atom_to_that_site_now_A": 1.7, "W_to_that_A": 4.42, "over_the_lowest_form_eV": {"r²SCAN": 1.03}}, {"form": "H", "W": {"height_A": 2.09, "neighbours_A": {"Mo": [2.67, 2.67, 2.69, 2.69, 2.72, 2.77, 2.84, 3.07, 3.23, 3.23, 3.28]}, "next_atom_beyond_those_A": 3.74, "Voronoi_volume_A3": 18.2, "from_the_nearest_Mo_site_A": 0.18, "Bader_charge_e": -0.19}, "emptiest_Mo_site_before_it_was_emptied": {"height_A": 0.79, "neighbours_A": {"Mo": [2.58, 2.59, 2.6, 2.69, 2.69, 2.8, 3.01, 3.01, 3.01, 3.07, 3.07, 3.26]}, "next_atom_beyond_those_A": 4.17, "Voronoi_volume_A3": 16.2}, "nearest_atom_to_that_site_now_A": 2.31, "W_to_that_A": 2.42, "over_the_lowest_form_eV": {"r²SCAN": 1.42}}, {"form": "I", "W": {"height_A": 0.76, "neighbours_A": {"Mo": [2.54, 2.62, 2.63, 2.64, 2.66, 2.96, 2.98, 3.01, 3.01, 3.03, 3.03, 3.19]}, "next_atom_beyond_those_A": 4.11, "Voronoi_volume_A3": 16.0, "from_the_nearest_Mo_site_A": 0.03, "Bader_charge_e": -0.21}, "emptiest_Mo_site_before_it_was_emptied": {"height_A": 0.55, "neighbours_A": {"Mo": [2.69, 2.69, 2.73, 2.73, 2.81, 2.82, 2.84, 3.0, 3.01, 3.17, 3.26, 3.26, 3.36, 3.36]}, "next_atom_beyond_those_A": 4.42, "Voronoi_volume_A3": 16.9}, "nearest_atom_to_that_site_now_A": 2.25, "W_to_that_A": 4.75, "over_the_lowest_form_eV": {"r²SCAN": 2.11}}], "main_hops": [{"hop": 1, "between_forms": ["E", "one that isn't listed"], "atoms_that_move_A": [["W", 1.14], ["Mo", 1.1]], "W_at_the_top": {"height_A": 3.05, "neighbours_A": {"Mo": [2.57, 2.59, 2.69, 2.7, 2.78, 2.86, 2.9, 3.1, 3.15]}, "next_atom_beyond_those_A": 3.45, "Voronoi_volume_A3": 17.8, "Bader_charge_e": -0.15}, "top_over_the_lowest_form_eV": {"r²SCAN": 1.33}}, {"hop": 2, "between_forms": ["E", "G"], "atoms_that_move_A": [["Mo", 2.0], ["W", 1.39], ["Mo", 1.27]], "W_at_the_top": {"height_A": 2.89, "neighbours_A": {"Mo": [2.44, 2.58, 2.73, 2.76, 2.79, 2.91, 3.0, 3.04, 3.06]}, "next_atom_beyond_those_A": 3.18, "Voronoi_volume_A3": 17.1, "Bader_charge_e": -0.1}, "top_over_its_two_ends_eV": {"r²SCAN": [1.11, 0.35]}, "top_over_the_lowest_form_eV": {"r²SCAN": 1.38}}, {"hop": 3, "between_forms": ["F", "H"], "atoms_that_move_A": [["W", 1.9], ["Mo", 1.13], ["Mo", 1.12]], "W_at_the_top": {"height_A": 1.47, "neighbours_A": {"Mo": [2.55, 2.65, 2.65, 2.89, 2.95, 2.95, 3.17, 3.17]}, "next_atom_beyond_those_A": 3.3, "Voronoi_volume_A3": 19.1, "Bader_charge_e": -0.08}, "top_over_its_two_ends_eV": {"r²SCAN": [1.77, 0.63]}, "top_over_the_lowest_form_eV": {"r²SCAN": 2.06}}, {"hop": 4, "between_forms": ["I", "D"], "atoms_that_move_A": [["Mo", 2.28]], "Mo_at_the_top": {"height_A": 0.52, "neighbours_A": {"Mo": [2.43, 2.46, 2.67, 2.7, 2.84, 3.01, 3.02]}, "next_atom_beyond_those_A": 3.26, "Voronoi_volume_A3": 18.4, "Bader_charge_e": -0.06}, "top_over_its_two_ends_eV": {"r²SCAN": [0.1, 2.06]}, "top_over_the_lowest_form_eV": {"r²SCAN": 2.21}}, {"hop": 5, "between_forms": ["I", "one that isn't listed"], "atoms_that_move_A": [["Mo", 2.3]], "Mo_at_the_top": {"height_A": 0.54, "neighbours_A": {"Mo": [2.41, 2.44]}, "next_atom_beyond_those_A": 2.75, "Voronoi_volume_A3": 17.1, "Bader_charge_e": -0.11}, "top_over_the_lowest_form_eV": {"r²SCAN": 2.22}}], "lowest_route_along_[1-10]": {"hops_in_a_repeat": 18, "repeat_A": {"[1-10]": 4.46, "[11-4]": 0.0}, "highest_hop": 2, "migration_barrier_eV": {"r²SCAN": 1.38, "PBEsol": 1.25, "RPBE": 1.21}}, "lowest_route_along_[11-4]": {"hops_in_a_repeat": 25, "repeat_A": {"[1-10]": 2.23, "[11-4]": 6.68}, "highest_hop": 5, "migration_barrier_eV": {"r²SCAN": 2.22, "PBEsol": 2.23, "RPBE": 2.07}}}, {"defect": "W as an interstitial, or on a site beside an interstitial Mo atom", "searched": {"PET-MAD": {"starts": 226, "forms": 155, "paths": 2532}, "r²SCAN": {"forms": 86, "paths": 28, "further_tops_looked_at": 69}}, "forms": [{"form": "A", "W": {"height_A": 3.82, "neighbours_A": {"Mo": [2.71, 2.71, 2.72, 2.74, 2.74, 2.74, 2.74, 2.79, 3.06, 3.11, 3.11, 3.14, 3.15, 3.15]}, "next_atom_beyond_those_A": 4.4, "Voronoi_volume_A3": 15.6, "from_the_nearest_Mo_site_A": 0.05, "Bader_charge_e": -0.15}, "Mo_atom_farthest_off_a_site": {"height_A": 0.7, "neighbours_A": {"Mo": [2.31, 2.43, 2.52, 2.69, 2.69, 2.87, 2.88, 2.88, 2.89, 2.89, 3.06]}, "next_atom_beyond_those_A": 3.87, "Voronoi_volume_A3": 14.3, "from_the_nearest_Mo_site_A": 1.71}, "W_to_that_A": 4.93, "host_atoms_well_off_their_sites": 1, "over_the_lowest_form_eV": {"r²SCAN": 0.0}}, {"form": "B", "W": {"height_A": 3.34, "neighbours_A": {"Mo": [2.65, 2.67, 2.72, 2.73, 2.73, 2.75, 2.8, 2.84, 3.0, 3.13, 3.16, 3.17, 3.19, 3.27]}, "next_atom_beyond_those_A": 4.22, "Voronoi_volume_A3": 15.7, "from_the_nearest_Mo_site_A": 0.09, "Bader_charge_e": -0.14}, "Mo_atom_farthest_off_a_site": {"height_A": 0.71, "neighbours_A": {"Mo": [2.31, 2.43, 2.52, 2.69, 2.69, 2.87, 2.88, 2.88, 2.89, 2.9, 3.06]}, "next_atom_beyond_those_A": 3.88, "Voronoi_volume_A3": 14.3, "from_the_nearest_Mo_site_A": 1.71}, "W_to_that_A": 4.66, "host_atoms_well_off_their_sites": 1, "over_the_lowest_form_eV": {"r²SCAN": 0.02}}, {"form": "C", "W": {"height_A": 3.39, "neighbours_A": {"Mo": [2.63, 2.63, 2.67, 2.71, 2.77, 2.77, 2.81, 2.81, 3.02, 3.12, 3.12, 3.13, 3.19]}, "next_atom_beyond_those_A": 4.33, "Voronoi_volume_A3": 15.6, "from_the_nearest_Mo_site_A": 0.14, "Bader_charge_e": -0.24}, "Mo_atom_farthest_off_a_site": {"height_A": 1.58, "neighbours_A": {"Mo": [2.49, 2.58, 2.58, 2.64, 2.72, 2.86, 3.03, 3.07], "W": [2.77]}, "next_atom_beyond_those_A": 3.28, "Voronoi_volume_A3": 16.2, "from_the_nearest_Mo_site_A": 1.4}, "W_to_that_A": 2.77, "host_atoms_well_off_their_sites": 4, "over_the_lowest_form_eV": {"r²SCAN": 0.08}}, {"form": "D", "W": {"height_A": 1.59, "neighbours_A": {"Mo": [2.52, 2.59, 2.61, 2.64, 2.7, 2.76, 2.82, 3.01, 3.08]}, "next_atom_beyond_those_A": 3.25, "Voronoi_volume_A3": 16.2, "from_the_nearest_Mo_site_A": 1.4, "Bader_charge_e": -0.12}, "host_atoms_well_off_their_sites": 3, "over_the_lowest_form_eV": {"r²SCAN": 0.23}}, {"form": "E", "W": {"height_A": 1.6, "neighbours_A": {"Mo": [2.51, 2.59, 2.6, 2.66, 2.72, 2.77, 2.82, 3.01, 3.03]}, "next_atom_beyond_those_A": 3.25, "Voronoi_volume_A3": 16.1, "from_the_nearest_Mo_site_A": 1.41, "Bader_charge_e": -0.12}, "host_atoms_well_off_their_sites": 4, "over_the_lowest_form_eV": {"r²SCAN": 0.27}}, {"form": "F", "W": {"height_A": 1.85, "neighbours_A": {"Mo": [2.64, 2.64, 2.68, 2.72, 2.72, 2.74, 2.74, 2.83, 2.83, 3.06, 3.09, 3.09, 3.22]}, "next_atom_beyond_those_A": 4.32, "Voronoi_volume_A3": 15.2, "from_the_nearest_Mo_site_A": 0.21, "Bader_charge_e": -0.18}, "Mo_atom_farthest_off_a_site": {"height_A": 0.53, "neighbours_A": {"Mo": [2.47, 2.54, 2.58, 2.61, 2.81, 2.93, 3.0, 3.05], "W": [2.74]}, "next_atom_beyond_those_A": 3.22, "Voronoi_volume_A3": 16.2, "from_the_nearest_Mo_site_A": 1.37}, "W_to_that_A": 2.74, "host_atoms_well_off_their_sites": 2, "over_the_lowest_form_eV": {"r²SCAN": 0.5}}, {"form": "G", "W": {"height_A": 2.73, "neighbours_A": {"Mo": [2.52, 2.6, 2.62, 2.74, 2.81, 2.92, 2.96, 3.06, 3.14]}, "next_atom_beyond_those_A": 3.24, "Voronoi_volume_A3": 17.0, "from_the_nearest_Mo_site_A": 0.44, "Bader_charge_e": -0.07}, "Mo_atom_farthest_off_a_site": {"height_A": 1.59, "neighbours_A": {"Mo": [2.51, 2.56, 2.6, 2.64, 2.72, 2.77, 2.8, 2.83, 3.09], "W": [3.06]}, "next_atom_beyond_those_A": 3.29, "Voronoi_volume_A3": 15.5, "from_the_nearest_Mo_site_A": 1.4}, "W_to_that_A": 3.06, "host_atoms_well_off_their_sites": 6, "over_the_lowest_form_eV": {"r²SCAN": 0.79}}, {"form": "H", "W": {"height_A": 1.43, "neighbours_A": {"Mo": [2.42, 2.5, 2.57]}, "next_atom_beyond_those_A": 3.04, "Voronoi_volume_A3": 18.2, "from_the_nearest_Mo_site_A": 1.07, "Bader_charge_e": -0.04}, "Mo_atom_farthest_off_a_site": {"height_A": 0.37, "neighbours_A": {"W": [2.42], "Mo": [2.5, 2.66, 2.67, 2.67, 2.77, 2.77, 2.96, 3.01, 3.01]}, "next_atom_beyond_those_A": 3.26, "Voronoi_volume_A3": 15.1, "from_the_nearest_Mo_site_A": 1.49}, "W_to_that_A": 2.42, "host_atoms_well_off_their_sites": 5, "over_the_lowest_form_eV": {"r²SCAN": 0.88}}, {"form": "I", "W": {"height_A": 3.43, "neighbours_A": {"Mo": [2.6, 2.63, 2.65, 2.69, 2.69, 2.79, 2.8, 2.93, 3.0, 3.08, 3.1, 3.13, 3.15]}, "next_atom_beyond_those_A": 4.33, "Voronoi_volume_A3": 15.5, "from_the_nearest_Mo_site_A": 0.2, "Bader_charge_e": -0.2}, "Mo_atom_farthest_off_a_site": {"height_A": 0.37, "neighbours_A": {"Mo": [2.39, 2.54, 2.62, 2.63, 2.65, 2.71, 2.82, 2.98, 3.06]}, "next_atom_beyond_those_A": 3.08, "Voronoi_volume_A3": 15.1, "from_the_nearest_Mo_site_A": 1.48}, "W_to_that_A": 7.62, "host_atoms_well_off_their_sites": 7, "over_the_lowest_form_eV": {"r²SCAN": 1.09}}], "main_hops": [{"hop": 1, "between_forms": ["F", "D"], "atoms_that_move_A": [["Mo", 1.67], ["Mo", 1.66], ["Mo", 1.54], ["W", 1.35], ["Mo", 1.34]], "W_at_the_top": {"height_A": 1.82, "neighbours_A": {"Mo": [2.63, 2.63, 2.67, 2.71, 2.71, 2.71, 2.75, 2.83, 3.11, 3.15, 3.15, 3.24, 3.24]}, "next_atom_beyond_those_A": 4.02, "Voronoi_volume_A3": 15.8, "Bader_charge_e": -0.18}, "top_over_its_two_ends_eV": {"r²SCAN": [0.51, 0.77]}, "top_over_the_lowest_form_eV": {"r²SCAN": 1.0}}, {"hop": 2, "between_forms": ["E", "H"], "atoms_that_move_A": [["Mo", 1.31], ["W", 0.97]], "W_at_the_top": {"height_A": 1.56, "neighbours_A": {"Mo": [2.49, 2.57, 2.57, 2.76, 2.77, 2.79, 2.83, 3.08]}, "next_atom_beyond_those_A": 3.17, "Voronoi_volume_A3": 17.2, "Bader_charge_e": -0.08}, "top_over_its_two_ends_eV": {"r²SCAN": [0.8, 0.19]}, "top_over_the_lowest_form_eV": {"r²SCAN": 1.07}}, {"hop": 3, "between_forms": ["one that isn't listed", "H"], "atoms_that_move_A": [["Mo", 2.89], ["W", 2.12], ["Mo", 1.53], ["Mo", 1.4], ["Mo", 1.19]], "W_at_the_top": {"height_A": 1.68, "neighbours_A": {"Mo": [2.6, 2.61, 2.63, 2.66, 2.66, 2.86, 3.02, 3.07, 3.21]}, "next_atom_beyond_those_A": 3.51, "Voronoi_volume_A3": 18.4, "Bader_charge_e": -0.05}, "top_over_the_lowest_form_eV": {"r²SCAN": 2.57}}, {"hop": 4, "between_forms": ["I", "G"], "atoms_that_move_A": [["Mo", 2.98], ["W", 2.61], ["Mo", 2.37], ["Mo", 1.29], ["Mo", 1.0]], "W_at_the_top": {"height_A": 2.64, "neighbours_A": {"Mo": [2.56, 2.56, 2.57, 2.76, 2.81, 2.83, 2.84, 3.09, 3.1, 3.11, 3.13]}, "next_atom_beyond_those_A": 3.33, "Voronoi_volume_A3": 16.4, "Bader_charge_e": -0.14}, "top_over_its_two_ends_eV": {"r²SCAN": [1.53, 1.84]}, "top_over_the_lowest_form_eV": {"r²SCAN": 2.63}}], "lowest_route_along_[1-10]": {"hops_in_a_repeat": 6, "repeat_A": {"[1-10]": 4.46, "[11-4]": 0.0}, "highest_hop": 2, "migration_barrier_eV": {"r²SCAN": 1.07, "PBEsol": 0.95, "RPBE": 0.86}}, "lowest_route_along_[11-4]": {"hops_in_a_repeat": 23, "repeat_A": {"[1-10]": 6.68, "[11-4]": 6.68}, "highest_hop": 4, "migration_barrier_eV": {"r²SCAN": 2.63, "PBEsol": 2.6, "RPBE": 2.39}}}], "result": {"in the perfect crystal": {"carried_in_r²SCAN_by": "W in place of Mo, with one Mo vacancy", "activation_energy_eV": {"r²SCAN": 4.71, "PBEsol": 4.47, "RPBE": 4.21}}, "along [1-10]": {"carried_in_r²SCAN_by": "W as an interstitial, or on a site beside an interstitial Mo atom", "activation_energy_eV": {"r²SCAN": 1.74, "PBEsol": 1.67, "RPBE": 1.51}}, "along [11-4]": {"carried_in_r²SCAN_by": "W in place of Mo, with one Mo vacancy", "activation_energy_eV": {"r²SCAN": 2.8, "PBEsol": 2.87, "RPBE": 2.64}}, "segregation_energy_eV_negative_if_bound": {"r²SCAN": 0.01, "PBEsol": 0.0, "RPBE": 0.01}, "easiest_top_over_the_lowest_state_in_the_perfect_crystal_eV": {"r²SCAN": 1.74, "PBEsol": 1.67, "RPBE": 1.52}, "easiest_direction_less_the_perfect_crystal_eV": {"r²SCAN": -2.98, "PBEsol": -2.81, "RPBE": -2.7}, "agreement": "The methods agree on the sign. In r²SCAN, PBEsol and RPBE the activation energy is lower along the boundary. They span 0.28 eV, or 9% of the largest.", "with_the_segregation_energy_counted": {"about": "That difference plus the segregation energy is the change in the activation energy of the flux of W, while it's dilute and in equilibrium with the perfect crystal. A strongly bound one soon fills its sites, and then gains less.", "easiest_direction_less_the_perfect_crystal_eV": {"r²SCAN": -2.97, "PBEsol": -2.8, "RPBE": -2.69}, "agreement": "The methods agree on the sign. In r²SCAN, PBEsol and RPBE that flux has a lower activation energy along the boundary. They span 0.28 eV, or 9% of the largest."}, "log10_rates": {"about": "The common logarithm of (kT/h) exp(−E/kT), per second, with that activation energy as E. The prefactor is assumed, and entropies and correlation are left out, so it may be off by a few powers of ten.", "at_100_C": {"easiest direction": {"r²SCAN": -10.6, "PBEsol": -9.7, "RPBE": -7.5, "spread": 3.1}, "perfect crystal": {"r²SCAN": -50.7, "PBEsol": -47.5, "RPBE": -44.0, "spread": 6.7}}, "at_400_C": {"easiest direction": {"r²SCAN": 0.1, "PBEsol": 0.6, "RPBE": 1.8, "spread": 1.7}, "perfect crystal": {"r²SCAN": -22.1, "PBEsol": -20.3, "RPBE": -18.4, "spread": 3.7}}}}, "structures": {"of": "W as an interstitial, or on a site beside an interstitial Mo atom, at the boundary, relaxed in r²SCAN", "cell_A": [[6.6838, 6.6838, 0.0], [-6.6838, 6.6838, 0.0], [0.0, 0.0, 25.7116]], "boundary_at_z_A": 12.86, "symbols": "Mo Mo Mo Mo Mo Mo Mo Mo Mo Mo Mo Mo Mo Mo Mo Mo Mo Mo Mo Mo Mo Mo Mo Mo Mo Mo Mo Mo Mo Mo Mo Mo Mo Mo Mo Mo Mo Mo Mo Mo Mo Mo Mo Mo Mo Mo Mo Mo Mo Mo Mo Mo Mo Mo Mo Mo Mo Mo Mo Mo Mo Mo Mo Mo Mo Mo Mo Mo Mo Mo Mo Mo Mo Mo Mo Mo Mo Mo Mo Mo Mo Mo Mo Mo Mo Mo Mo Mo Mo Mo Mo Mo Mo Mo Mo Mo Mo Mo Mo Mo Mo Mo Mo Mo Mo Mo Mo Mo Mo Mo Mo Mo Mo Mo Mo Mo Mo Mo Mo Mo Mo Mo Mo Mo Mo Mo Mo Mo Mo Mo Mo Mo Mo Mo Mo Mo Mo Mo Mo Mo Mo Mo Mo Mo W", "lowest_form_A": [[-0.0, 12.56, 0.52], [2.23, 11.04, 0.55], [-0.0, 9.53, 0.97], [2.23, 8.12, 1.78], [-0.0, 11.94, 23.91], [-0.0, 6.87, 24.62], [2.23, 8.35, 24.92], [2.23, 5.87, 0.52], [4.46, 4.36, 0.55], [2.23, 2.85, 0.97], [4.46, 1.44, 1.78], [2.23, 5.26, 23.91], [2.23, 0.19, 24.62], [4.46, 1.66, 24.92], [4.46, 12.56, 0.52], [6.68, 11.04, 0.55], [4.46, 9.53, 0.97], [6.68, 8.12, 1.78], [4.46, 11.94, 23.91], [4.46, 6.87, 24.62], [6.68, 8.35, 24.92], [2.23, 13.3, 2.25], [0.0, 11.73, 2.82], [2.23, 10.28, 3.23], [-0.0, 8.8, 3.78], [2.23, 7.32, 4.34], [2.23, 12.51, 4.84], [-0.0, 11.01, 5.35], [2.23, 9.53, 5.87], [-0.01, 8.04, 6.4], [-0.0, 13.24, 6.93], [2.23, 11.77, 7.42], [-0.02, 10.26, 7.95], [2.23, 8.77, 8.44], [-0.0, 7.28, 9.03], [-0.01, 12.5, 9.56], [2.23, 10.17, 12.15], [-0.06, 9.5, 10.54], [2.23, 7.97, 10.93], [2.23, 13.2, 11.71], [0.01, 11.7, 12.07], [2.23, 7.58, 13.39], [-0.07, 8.98, 13.44], [2.23, 10.62, 14.42], [-0.06, 11.96, 14.73], [0.0, 6.78, 15.16], [2.23, 8.3, 15.77], [-0.04, 9.76, 16.19], [2.23, 11.28, 16.83], [-0.02, 12.74, 17.28], [-0.0, 7.54, 17.78], [2.23, 9.03, 18.32], [-0.02, 10.52, 18.83], [2.23, 12.01, 19.36], [2.23, 6.81, 19.87], [-0.0, 8.29, 20.39], [2.23, 9.78, 20.91], [-0.0, 11.26, 21.42], [2.23, 12.76, 21.96], [2.23, 7.55, 22.46], [-0.0, 9.03, 23.03], [2.23, 10.51, 23.51], [4.46, 6.61, 2.26], [2.23, 5.04, 2.82], [4.45, 3.6, 3.23], [2.23, 2.12, 3.78], [4.46, 0.64, 4.34], [4.46, 5.82, 4.84], [2.23, 4.33, 5.36], [4.45, 2.85, 5.89], [2.23, 1.37, 6.4], [2.23, 6.54, 6.93], [4.46, 5.06, 7.46], [2.23, 3.58, 7.99], [4.44, 2.1, 8.49], [2.23, -2.32, 9.88], [2.23, 5.77, 9.55], [4.46, 4.33, 10.13], [2.23, 2.84, 10.61], [4.47, 1.43, 11.04], [4.45, 6.48, 11.76], [2.23, 5.02, 12.07], [4.41, 0.79, 13.39], [2.23, 2.33, 13.42], [4.45, 3.83, 13.88], [2.23, 5.28, 14.65], [2.23, 0.11, 15.19], [4.45, 1.64, 15.72], [2.23, 3.1, 16.13], [4.44, 4.57, 16.71], [2.23, 6.04, 17.26], [2.23, 0.88, 17.79], [4.44, 2.35, 18.29], [2.23, 3.84, 18.81], [4.45, 5.32, 19.34], [4.46, 0.13, 19.87], [2.23, 1.61, 20.39], [4.45, 3.1, 20.9], [2.23, 4.58, 21.41], [4.45, 6.08, 21.96], [4.46, 0.87, 22.47], [2.23, 2.35, 23.04], [4.45, 3.83, 23.51], [6.68, 13.29, 2.26], [4.46, 11.73, 2.82], [6.69, 10.28, 3.23], [4.46, 8.8, 3.78], [6.68, 7.33, 4.34], [6.68, 12.5, 4.85], [4.46, 11.01, 5.35], [6.69, 9.53, 5.89], [4.46, 8.04, 6.4], [4.46, 13.24, 6.93], [6.68, 11.75, 7.46], [4.47, 10.26, 7.95], [6.7, 8.78, 8.49], [4.46, 7.28, 9.02], [4.47, 12.5, 9.56], [6.68, 11.01, 10.13], [4.52, 9.5, 10.54], [6.68, 8.12, 11.04], [6.69, 13.16, 11.76], [4.45, 11.7, 12.07], [6.74, 7.47, 13.39], [4.53, 8.98, 13.44], [6.69, 10.52, 13.87], [4.51, 11.96, 14.72], [4.45, 6.78, 15.16], [6.69, 8.33, 15.72], [4.5, 9.76, 16.19], [6.7, 11.25, 16.7], [4.47, 12.74, 17.28], [4.46, 7.54, 17.78], [6.7, 9.04, 18.29], [4.47, 10.52, 18.83], [6.69, 12.0, 19.33], [6.68, 6.81, 19.87], [4.46, 8.29, 20.39], [6.69, 9.79, 20.9], [4.46, 11.26, 21.42], [6.68, 12.76, 21.96], [6.68, 7.55, 22.47], [4.46, 9.03, 23.03], [6.68, 10.51, 23.51], [2.23, 0.62, 9.04]], "top_of_the_easiest_route_A": [[0.0, 12.56, 0.52], [2.23, 11.04, 0.55], [0.0, 9.53, 0.97], [2.23, 8.12, 1.78], [0.0, 11.94, 23.91], [0.0, 6.87, 24.62], [2.23, 8.35, 24.92], [2.23, 5.87, 0.52], [4.46, 4.36, 0.55], [2.23, 2.85, 0.97], [4.46, 1.44, 1.78], [2.23, 5.26, 23.91], [2.23, 0.19, 24.62], [4.46, 1.66, 24.92], [4.46, 12.56, 0.52], [6.68, 11.04, 0.55], [4.46, 9.53, 0.97], [6.68, 8.12, 1.78], [4.46, 11.94, 23.91], [4.46, 6.87, 24.62], [6.68, 8.35, 24.92], [2.23, 13.27, 2.26], [0.0, 11.7, 2.82], [2.23, 10.25, 3.24], [0.0, 8.76, 3.79], [2.23, 7.28, 4.34], [2.23, 12.46, 4.85], [0.0, 10.95, 5.36], [2.23, 9.47, 5.89], [0.0, 7.97, 6.41], [0.0, 13.16, 6.93], [2.23, 11.66, 7.45], [0.0, 10.17, 7.97], [2.23, 8.68, 8.5], [0.01, 7.18, 9.03], [0.0, 12.38, 9.54], [2.22, 10.9, 10.04], [0.01, 9.37, 10.58], [2.24, 7.91, 11.07], [2.21, 13.09, 11.73], [2.32, 10.03, 12.61], [2.26, 7.11, 13.59], [0.02, 8.87, 13.33], [1.33, 11.38, 14.44], [-2.31, 9.96, 12.55], [-0.07, 6.9, 15.17], [2.16, 8.58, 15.66], [-0.01, 9.84, 16.27], [2.29, 11.38, 16.82], [-0.0, 12.86, 16.99], [-0.0, 7.63, 17.8], [2.21, 9.1, 18.33], [0.0, 10.62, 18.83], [2.22, 12.09, 19.32], [2.23, 6.86, 19.86], [0.0, 8.34, 20.4], [2.22, 9.83, 20.9], [-0.0, 11.31, 21.4], [2.22, 12.79, 21.96], [2.23, 7.58, 22.46], [-0.0, 9.05, 23.04], [2.23, 10.53, 23.51], [4.46, 6.59, 2.26], [2.23, 5.01, 2.82], [4.46, 3.57, 3.24], [2.23, 2.08, 3.78], [4.46, 0.6, 4.34], [4.46, 5.77, 4.85], [2.23, 4.27, 5.36], [4.46, 2.78, 5.88], [2.23, 1.29, 6.41], [2.23, 6.48, 6.93], [4.46, 4.99, 7.46], [2.23, 3.49, 7.98], [4.45, 2.0, 8.49], [2.22, 0.5, 9.03], [2.23, 5.7, 9.56], [4.46, 4.22, 10.02], [2.18, 2.69, 10.58], [4.45, 1.22, 11.03], [4.48, 6.38, 11.74], [2.25, 4.91, 12.07], [4.46, 0.44, 13.5], [2.14, 2.07, 13.26], [6.69, 4.91, 12.09], [1.39, 4.75, 14.53], [2.4, 0.26, 15.18], [4.51, 1.85, 15.67], [2.33, 3.14, 16.25], [4.41, 4.69, 16.85], [2.19, 6.18, 17.18], [2.22, 0.96, 17.76], [4.47, 2.41, 18.33], [2.21, 3.91, 18.84], [4.46, 5.4, 19.33], [4.45, 0.19, 19.87], [2.23, 1.66, 20.38], [4.46, 3.15, 20.9], [2.23, 4.62, 21.41], [4.46, 6.11, 21.96], [4.46, 0.89, 22.46], [2.23, 2.37, 23.03], [4.46, 3.84, 23.51], [6.68, 13.27, 2.26], [4.46, 11.7, 2.82], [6.68, 10.25, 3.24], [4.46, 8.76, 3.79], [6.68, 7.28, 4.34], [6.68, 12.46, 4.85], [4.46, 10.95, 5.36], [6.68, 9.47, 5.89], [4.46, 7.97, 6.41], [4.46, 13.17, 6.93], [6.69, 11.67, 7.46], [4.46, 10.18, 7.98], [6.68, 8.68, 8.5], [4.46, 7.18, 9.03], [4.46, 12.38, 9.54], [6.69, 10.9, 10.06], [4.48, 9.36, 10.58], [6.68, 7.91, 11.12], [6.7, 13.1, 11.75], [4.47, 11.59, 12.03], [6.66, 7.03, 13.73], [4.49, 8.75, 13.26], [6.65, 10.08, 12.71], [4.58, 11.56, 14.63], [4.29, 6.93, 15.19], [6.72, 8.77, 15.52], [4.41, 9.79, 16.32], [6.66, 11.37, 16.78], [4.47, 12.85, 17.24], [4.46, 7.64, 17.78], [6.7, 9.09, 18.29], [4.46, 10.59, 18.86], [6.68, 12.07, 19.34], [6.69, 6.87, 19.82], [4.46, 8.34, 20.38], [6.68, 9.83, 20.9], [4.45, 11.3, 21.41], [6.68, 12.79, 21.96], [6.68, 7.58, 22.46], [4.45, 9.05, 23.04], [6.68, 10.53, 23.51], [-1.44, -2.01, 14.42]]}, "notes_on_the_results": {"doubts": ["For W as an interstitial, or on a site beside an interstitial Mo atom, at the boundary: in this narrow cell it can travel through its periodic image, by a closed row of displaced atoms or by leaving a part of itself behind, which is no lone defect's route. Such forms, and the hops whose proposed paths do so, were set aside. ", "For W as an interstitial, or on a site beside an interstitial Mo atom, at the boundary: its highest hop along [11-4] moves 5 atoms at once, by 10.2 Å in all, in a cell only 9.5 Å wide, so its barrier may depend on that width."]}, "run_times": ["search for forms and paths on the learned potential PET-MAD, 50 runs (127 to 145 atoms): 2 to 3,818 s each on 8 vCPUs (AMD EPYC, Intel Xeon).", "search for forms and paths on the learned potential PET-MAD, 4 runs (143 to 145 atoms): 721 to 5,611 s each on 16 vCPUs (AMD EPYC).", "force constants on the learned potential PET-MAD, from which DFT's optimiser starts, 60 runs (143 to 145 atoms): 29 to 298 s each on 8 vCPUs (AMD EPYC, Intel Xeon).", "r²SCAN relaxations of forms, paths and saddles in the DFT code, 67 runs (143 to 145 atoms): 12 to 476 s each on one H100.", "r²SCAN single point, with a search for lower electronic states, in the DFT code, 34 runs (127 to 145 atoms): 32 to 63 s each on one H100.", "PBEsol stresses of the perfect crystal, for its lattice, in the DFT code (1 atoms): 5 s on 16 vCPUs (AMD EPYC).", "PBEsol single point, with a search for lower electronic states, in the DFT code, 18 runs (127 to 145 atoms): 22 to 30 s each on one H100.", "RPBE stresses of the perfect crystal, for its lattice, in the DFT code (1 atoms): 4 s on 16 vCPUs (AMD EPYC).", "RPBE single point, with a search for lower electronic states, in the DFT code, 18 runs (127 to 145 atoms): 16 to 40 s each on one H100.", "r²SCAN single point, with a search for lower electronic states, in the DFT code (144 atoms): 36 s on one H200.", "r²SCAN relaxations of forms, paths and saddles in the DFT code, 7 runs (127 to 128 atoms): 433 to 1,752 s each on 8 vCPUs (Intel Xeon).", "r²SCAN single point, with a search for lower electronic states, in the DFT code (128 atoms): 265 s on 16 vCPUs (AMD EPYC).", "PBEsol single point, with a search for lower electronic states, in the DFT code (128 atoms): 200 s on 16 vCPUs (AMD EPYC).", "RPBE single point, with a search for lower electronic states, in the DFT code (128 atoms): 136 s on 16 vCPUs (AMD EPYC)."]}